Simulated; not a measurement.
{"formula": "Zr3Ru2Zn", "space_group": "P4/mmm", "property": "electric field gradients and quadrupole couplings", "method": {"name": "r²SCAN", "program": "dft", "known_error": "In our tests on 74 crystals, 83 quadrupole couplings of various elements lay typically 10% from the measured ones, and within 25% four times in five, though small ones can be far off."}, "notes": ["The gradients are for atoms at rest. Vzz is the tensor's principal value of largest size. A coupling is the size of eQVzz/h, for the isotope's tabulated quadrupole moment Q (Stone, IAEA, INDC(NDS)-0833, 2021). A site's number counts its element's sites in the structure's order."], "caution": "Some of these results are doubtful; see the notes after them.", "values": {"sites": {"Zr1": {"Vzz_1e21_V_per_m2": -0.41, "asymmetry": 0.0, "isotope": "91Zr", "quadrupole_coupling_size_MHz": 1.74, "highest_NQR_line_MHz": 0.523}, "Zr2": {"Vzz_1e21_V_per_m2": -1.0, "asymmetry": 0.0, "isotope": "91Zr", "quadrupole_coupling_size_MHz": 4.25, "highest_NQR_line_MHz": 1.28}, "Ru": {"Vzz_1e21_V_per_m2": -0.93, "asymmetry": 0.0, "isotope": "101Ru", "quadrupole_coupling_size_MHz": 10.4, "highest_NQR_line_MHz": 3.12}, "Zn": {"Vzz_1e21_V_per_m2": 3.13, "asymmetry": 0.0, "Vzz_axis": "along c", "isotope": "67Zn", "quadrupole_coupling_size_MHz": 9.23, "highest_NQR_line_MHz": 2.77}}}, "structure": {"cell": {"a": 3.278, "c": 9.856}, "sites": [["Zr", "1a", 0, 0, 0], ["Zr", "2g", 0, 0, 0.328], ["Ru", "2h", 0.5, 0.5, 0.1652], ["Zn", "1d", 0.5, 0.5, 0.5]], "relaxed_in": "r²SCAN", "starting_structure": "a calculated one from the Open Quantum Materials Database"}, "ground_state": {"method": "r²SCAN", "program": "dft", "energy_above_hull_meV_per_atom": 12, "magnetic_order": "none"}, "notes_on_the_results": {"notes": ["At Zr1, Zr2 and Ru, a coarser mesh of k-points may change the gradient by up to a quarter, or by 0.04 × 10²¹ V/m² where it is small."]}, "run_times": {"this_property": ["r²SCAN single point with electric field gradients (6 atoms, 3,888 k-points): 12 s on 16 vCPUs (AMD EPYC).", "r²SCAN single point with electric field gradients (6 atoms, 1,800 k-points): 30 s on 4 vCPUs (Intel Xeon).", "Together these used 5.2 vCPU-minutes."]}}